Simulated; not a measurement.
{"formula": "Ca5Sb3", "space_group": "P6_3/mcm", "property": "vacancy", "of": {"defect": "Ca vacancy", "site": ["Ca", "4d", "1/3", "2/3", 0], "charge": 0}, "method": {"name": "r²SCAN+rVV10 supercell, relaxed in a fixed cell", "program": "dft", "known_error": "In 25 pure metals the vacancy's energy was 0.3 eV from the measured one on average and up to 1.1 eV off; no alloy or metallic compound was checked, and of magnetic compounds only two oxides, whose O vacancies were 0.3 and 0.9 eV too high."}, "notes": ["It is in a ferromagnetic supercell of 48 atoms that repeats every 11.4 Å.", "In the compound the chemical potential of Ca is at most its element's, and wherever it is lower, the vacancy costs less by as much.", "An element's sites are numbered in the order in which the structure lists them.", "The values leave out spin–orbit coupling.", "The remaining notes are on the crystal's structure and ground state.", "A real form can lie above another if it is made at high pressure or temperature. DFT can also misrank two forms, as r²SCAN puts rutile above anatase, and hcp Co above bcc."], "caution": "Some of these results are doubtful; see the notes after them.", "values": {"formation_energy_with_its_atom_put_in_its_element_eV": 1.55, "the_same_with_no_atom_moved_eV": 2.39, "element_as": "fcc Ca (space group Fm-3m)", "change_of_net_moment_muB": -1.5}, "structure": {"cell": {"a": 9.012, "c": 6.939}, "sites": [["Ca", "4d", "1/3", "2/3", 0], ["Ca", "6g", 0.2519, 0, 0.25], ["Sb", "6g", 0.6114, 0, 0.25]], "relaxed_in": "r²SCAN+rVV10", "starting_structure": "a measured one from the Crystallography Open Database"}, "ground_state": {"method": "r²SCAN+rVV10", "program": "dft", "energy_above_hull_meV_per_atom": 9, "magnetic_order": "ferromagnetic", "kind_of_order_is_decided_in_this_method": false}, "notes_on_the_results": {"notes": ["Of the sites that DFT relaxed, the cheapest is Ca1.", "Relaxing moves the nearest atoms: 6 Sb by 0.08 Å outwards; 8 Ca by 0.22 Å inwards on average.", "The defect shifts the Fermi level of so small a cell, so the energy can lie 0.5 eV above a lone defect's.", "A learned potential (PET-OMat) gave DFT its first guesses, and found no other low minimum by pushing the atoms around this vacancy. Also relaxed: Ca2, 0.28 eV higher (its largest move is Ca's 0.20 Å). That comparison is only on the relaxation's coarser k-points.", "The remaining notes are on the crystal's structure and ground state.", "The crystal lies 9 meV per atom above another structure of this formula, one from the Materials Project in space group Pnma.", "The magnetic order is undecided, since a rougher run with opposed spins, which are slight within the atomic spheres, ended near or below parallel spins and wasn't followed up. DFT often gives a metal weak moments that the real one lacks, so this one's may not be real.", "The ground state's bands, in r²SCAN+rVV10, touch or overlap only slightly, and that functional can close a real gap."]}, "run_times": {"this_property": ["The learned potential PET-OMat, relaxations of a supercell with a vacancy (47 atoms, 2 defect positions): 27 s on 16 vCPUs (Intel Xeon).", "r²SCAN+rVV10 relaxation in a fixed cell, 3 runs (3×3×3 k-mesh, spin-polarised): from 90 s (48 atoms, 4 steps) to 2.8 min (47 atoms, 4 steps) on 16 vCPUs (AMD EPYC), summing to 6.0 min.", "r²SCAN+rVV10 single point, 5 runs (spin-polarised): from 14 s (16 atoms, 81 k-points) to 1.7 min (47 atoms, 3×3×3 k-mesh) on 16 vCPUs (AMD EPYC), summing to 5.1 min.", "Together these used 3.1 vCPU-hours.", "Its runs, timed or not, include those on the perfect crystal, but not any shared ones behind its element's energy."]}}